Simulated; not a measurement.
{"formula": "Sr2IrCuGa4", "space_group": "Amm2", "property": "Bader charges", "method": {"name": "r²SCAN, with Bader's analysis of the density", "program": "our DFT code", "known_error": "In our tests on over 100 crystals, our DFT code's and VASP's mean charges of an element differed by 0.01 e in the median, and by about 0.3 e at most, in perchlorates, where our DFT code's match a calculation with all the electrons."}, "notes": ["Sites are numbered by element in the order of the structure's list, and are given only where an element's atoms differ by 0.05 e or more.", "A Bader charge is not an oxidation state: in a salt it's usually smaller, and in an alloy it also counts how the atoms share the space.", "Our own script averages the atoms' charges, and gives any maximum of the density on a bond between two like atoms of a non-metal or metalloid to those atoms.", "Electrons between the atoms, as in an electride, count as an atom's unless the density has a maximum there.", "The values leave out spin–orbit coupling."], "values": {"mean_charges_e": {"Sr": 1.35, "Ir": -1.51, "Cu": -0.67, "Ga": -0.13}, "charges_of_unlike_sites_e": {"Ga1": -0.03, "Ga2": -0.23}, "mean_basin_volumes_Å3": {"Sr": 19.7, "Ir": 25.9, "Cu": 17.8, "Ga": 21.3}}, "structure": {"cell": {"a": 7.193, "b": 4.124, "c": 11.355}, "sites": [["Sr", "2a", 0, 0, 0], ["Sr", "2b", 0.5, 0, 0.1043], ["Ir", "2a", 0, 0, 0.2721], ["Cu", "2b", 0.5, 0, 0.8308], ["Ga", "4c", 0.1947, 0, 0.7266], ["Ga", "4c", 0.313, 0, 0.3825]], "relaxed_in": "r²SCAN", "starting_structure": "a calculated one from the Open Quantum Materials Database"}, "ground_state": {"method": "r²SCAN", "program": "our DFT code", "energy_above_hull_meV_per_atom": 42, "magnetic_order": "none"}, "run_times": {"this_property": ["Our DFT code, r²SCAN single point with Bader charges (8 atoms, 540 k-points): 50 s on 4 vCPUs (AMD EPYC)."]}}